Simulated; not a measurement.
{"formula": "Y2Mo4O15", "space_group": "P2_1/c", "property": "relaxed structure and ground state", "method": {"name": "vdW-DF-cx", "program": "VASP 6.6.1", "in_general": "The crystal is relaxed with density functional theory in VASP, a plane-wave PAW code, using vdW-DF-cx, a nonlocal van der Waals functional, with spin. DFT starts from a learned potential's guess (PET-MAD or PET-OMat) where that lies near the starting structure, and from the starting structure too where the guess goes far. A few collinear magnetic orders are tried wherever a moment survives, and the relaxation keeps the starting symmetry unless such an order lowers it. All this is at 0 K, for perfectly ordered crystals, without zero-point energy, spin–orbit coupling or a Hubbard U. VASP gives the energies, forces and stresses, and our own optimiser moves the atoms and the cell, with the stress corrected for the finite cutoff."}, "structure": {"cell": {"a": 6.774, "b": 9.622, "c": 10.552, "beta": 105.29}, "sites": [["Y", "4e", 0.288, 0.0235, 0.7238], ["Mo", "4e", 0.1182, 0.0971, 0.1557], ["Mo", "4e", 0.4191, 0.7449, 0.9894], ["O", "2a", 0, 0, 0], ["O", "4e", 0.0553, 0.0307, 0.2952], ["O", "4e", 0.1099, 0.2213, 0.6451], ["O", "4e", 0.2521, 0.6337, 0.3836], ["O", "4e", 0.2805, 0.6553, 0.084], ["O", "4e", 0.3783, 0.0575, 0.1809], ["O", "4e", 0.3766, 0.1669, 0.901], ["O", "4e", 0.4807, 0.1262, 0.6043]], "relaxed_in": "vdW-DF-cx", "starting_structure": "a measured one from the Crystallography Open Database", "before_relaxation": {"space_group": "P2_1/c", "cell": {"a": 6.819, "b": 9.591, "c": 10.53, "beta": 105.59}, "sites": [["Y", "4e", 0.2874, 0.023, 0.7232], ["Mo", "4e", 0.1211, 0.0951, 0.1561], ["Mo", "4e", 0.4183, 0.7432, 0.9887], ["O", "2a", 0, 0, 0], ["O", "4e", 0.0547, 0.028, 0.2933], ["O", "4e", 0.1112, 0.2242, 0.6464], ["O", "4e", 0.2545, 0.6345, 0.3824], ["O", "4e", 0.2776, 0.6528, 0.0796], ["O", "4e", 0.3781, 0.0569, 0.1832], ["O", "4e", 0.3824, 0.1682, 0.8995], ["O", "4e", 0.4782, 0.127, 0.6028]]}}, "values": {"volume_Å3_per_atom": 15.79, "density_g_per_cm3": 4.01, "formation_energy_eV_per_atom": -2.48, "band_gap_eV": 3.33, "least_direct_gap_eV": 3.36, "magnetic_order": "none"}, "measured": ["Measured at an unlisted temperature: a = 6.819 Å, b = 9.591 Å, c = 10.530 Å and β = 105.59° (Laufer et al., New Journal of Chemistry, 2013; COD 7054112). The relaxed volume is the same. In the measured cell, the relaxed fractional coordinates put every atom within 0.06 Å of its measured place."], "notes_on_the_results": {"notes": ["Relaxed Y₂Mo₄O₁₅: space group P2_1/c, 42 atoms in the primitive cell, 15.79 Å³ per atom, 4.01 g/cm³", "Neighbours: Y has 7 O at 2.26 to 2.35 Å. Mo1 has 5 O (4 at 1.75 to 1.88 and 1 at 2.46 Å). Mo2 has 4 O (2 at 1.76, 1 at 1.77 and 1 at 1.80 Å) [MoO₄ tetrahedron]. O1 has 2 Mo at 1.88 Å (180° apart). O2, O3, O5, O6, O7 and O8 have 1 Mo at 1.75 to 1.77 Å and 1 Y at 2.26 to 2.35 Å. O4 has 2 Mo at 1.80 and 2.46 Å and 1 Y at 2.33 Å. The shortest Y–Mo distance is 3.52 Å and Mo–Mo 3.75 Å.", "Formation energy: −2.480 eV per atom, from hcp Y (space group P6_3/mmc), bcc Mo (space group Im-3m) and O₂ molecules.", "Magnetism: no moments survive from a start with parallel spins.", "Band gap (vdW-DF-cx): 3.33 eV, indirect, from the zone-boundary point k = (0.5, 0, 0) to Γ. The least direct gap is 3.36 eV, at the zone-boundary point k = (0.5, 0, 0). Here k is in the reciprocal axes of the conventional cell."]}, "run_times": {"this_calculation": ["The learned potential PET-MAD, first guess at the structure, which DFT may not use (42 atoms): 17 s on 4 vCPUs (AMD EPYC).", "VASP, vdW-DF-cx single point, 2 runs (42 atoms): 10 min (36 k-points) and 47 min (12 k-points, spin-polarised, light settings) on 32 vCPUs (AMD EPYC).", "The learned potential PET-OMat, finite-difference Hessian to precondition DFT's relaxation (42 atoms): 16 s on 4 vCPUs (AMD EPYC).", "VASP, vdW-DF-cx relaxation (42 atoms, 12 k-points, 12 steps): 78 min on 32 vCPUs (AMD EPYC).", "VASP, vdW-DF-cx single point with band energies (42 atoms, 20 k-points, bands at 56 k-points): 22 min on 32 vCPUs (AMD EPYC).", "Together these used 84 vCPU-hours."]}}